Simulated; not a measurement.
{"formula": "Y5SbAs4", "space_group": "I4/m", "property": "orbital make-up of the electronic states", "method": {"name": "r²SCAN+rVV10, with Löwdin's projections of the states", "program": "our DFT code", "known_error": "In our tests on 61 crystals, our DFT code and VASP agreed within 0.05 eV on a centre and 1 point on a share nine times in ten, but another choice of orbitals often changes a share by 10 to 60% of itself, and typically moves a centre by 0.1 eV, or by 0.3 for an early metal's d and 0.7 for a metal's p."}, "notes": ["Our DFT code projects the states on free atoms' orbitals, made orthogonal by Löwdin's method, and our own script averages over energy, so counts and shares are approximate.", "A shell's centre is the mean energy of the middle 80% of its filled states, over all its element's atoms, and its marks are the means around their 10% and 90% points. Its count includes its share of the bonds, so a formally empty shell has one too.", "Energies are from the Fermi level, and states are counted down to −17 eV. A shell may have gaps between its marks, so its centre is a mean and needn't be a level. Weight in a distant band can pull a mark far out, and the centre too.", "Densities of states are of both spins, and are converged to about 5%, except beside narrow peaks and in dips. Those at the Fermi level are averaged over about 0.1 eV, so beside a steep edge they take in its tail.", "The rest of the states lies in shells that aren't named, such as most elements' outer s, or in no orbital, as between the atoms. Most metals' empty p shells aren't projected on, so their neighbours' counts and shares take in part of that weight.", "The d shell of Y is wide enough to take in part of the neighbours' states, so its weight in the filled states and at the Fermi level can be too high.", "These states are calculated without spin–orbit coupling, which would split Sb 5p."], "values": {"filled_shells": {"Y 4d": {"electrons_per_atom": 1.9, "centre_eV": null, "lower_mark_eV": null, "upper_mark_eV": -1.2}, "Sb 5s": {"electrons_per_atom": 1.5, "centre_eV": -9.11, "lower_mark_eV": -9.3, "upper_mark_eV": -8.2}, "Sb 5p": {"electrons_per_atom": 3.9, "centre_eV": -2.15, "lower_mark_eV": -3.7, "upper_mark_eV": -0.9}, "As 4s": {"electrons_per_atom": 1.5, "centre_eV": -10.39, "lower_mark_eV": -10.8, "upper_mark_eV": -9.8}, "As 4p": {"electrons_per_atom": 4.0, "centre_eV": -2.32, "lower_mark_eV": -3.6, "upper_mark_eV": -1.2}}, "states_at_the_fermi_level_per_eV_per_atom": 0.088, "mean_states_per_eV_per_atom_in_ranges_from_the_fermi_level": {"−1.5 to 0 eV": 0.35, "−0.3 to 0 eV": 0.082, "0 to 0.3 eV": 0.094, "0 to 1.5 eV": 0.2}, "shares_at_the_fermi_level_percent": {"Y 4d": 53, "As 4p": 32, "Sb 5p": 12, "the rest": 2}, "states_at_the_fermi_level_per_eV_per_atom_of_its_element": {"Y 4d": 0.095, "Sb 5s": 0.0, "Sb 5p": 0.1, "As 4s": 0.0, "As 4p": 0.071}}, "structure": {"cell": {"a": 9.296, "c": 5.895}, "sites": [["Y", "2a", 0, 0, 0], ["Y", "8h", 0.1905, 0.3964, 0], ["Sb", "2b", 0, 0, 0.5], ["As", "8h", 0.1025, 0.6999, 0]], "relaxed_in": "r²SCAN+rVV10", "starting_structure": "a calculated one from the Alexandria database"}, "ground_state": {"method": "r²SCAN+rVV10", "program": "our DFT code", "energy_above_hull_meV_per_atom": 26, "magnetic_order": "none"}, "notes_on_the_results": {"notes": ["Part of Y 4d lies far down, among the s bands, which pull its lower mark down to −8.7 eV, and can pull its centre too, which comes out at −2.74 eV, so neither is given as a value.", "Within 1.5 eV of the Fermi level the density of states, per eV and atom and averaged over about 0.1 eV, is highest (0.87) at the lower end of that range. Within 1.5 eV of the Fermi level it is lowest (0.082) at −0.15 eV."]}, "run_times": {"this_property": ["Our DFT code, r²SCAN+rVV10 single point with density of states (10 atoms, 7×7×7 k-mesh, 13×13×13 k-mesh for the density of states): 34 s on 16 vCPUs (AMD EPYC)."]}}